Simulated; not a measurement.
{"material": "amorphous SiO₂/largely crystalline HfO₂ with an oxide layer of 50% Mg and 50% Nb", "family": "dipole layers between amorphous silica and largely crystalline hafnia", "design": {"dopant": "Nb", "codopant": "Mg", "share": 50}, "added_cations_1e14_per_cm2": {"Mg": 3.63, "Nb": 3.63}, "method": "Learned potentials made this structure. NEP89 quenched the two films, and PET-MAD relaxed them, and then, with every mass set to 25 u, melted the middle of the stack at 5000 K, held it at 3200 K for 4.5 ps, cooled it to 1400 K in 9 ps and then to 100 K, and relaxed it. r²SCAN at 500 eV (PAW, Γ point, dipole correction) then relaxed it for up to 12 steps, towards 0.12 eV/Å. Atoms tagged 0 stayed where the potentials put them, and those tagged 2 moved as one body. The undoped stacks' and crystalline oxides' values were calculated beforehand in the DFT code, with the same PAW files. A threshold shift is the vacuum step of a blank, which is the same stack with a layer of HfO₂, less this stack's.", "check_against_measurements": "This method missed its check: for six elements, differences between mean shifts were 0.32 V off, where 0.25 was allowed and predicting no change gives 0.44. That supports a large change's direction, and not its size. The other quantities are unchecked. No measured shift was compared for Nb.", "limits": "There is no silicon channel, gate metal or fixed charge, and the layer was put at the interface by hand. The potentials have no explicit long-range electrostatics. PET-MAD's energies favour large dipoles more than r²SCAN's do, so it probably exaggerates differences between layers. The slab's free faces can set its gap. The melt's height is fixed by an assumed volume for each oxide, which the added thickness mostly repeats.", "note": "This is one small glass. Its step scatters from glass to glass by 0.6 to 1.2 V, depending on the layer, so only the mean of many is a prediction. A state's shares are as the DFT code divides it among the atoms, and another division would give other shares.", "zero_of_the_shifts": "The blank only adds HfO₂ to HfO₂, which should shift nothing, yet its vacuum step lies 0.26 ± 0.05 V from that of the stack with no layer, for an unknown cause. So the zero of these shifts is unsure by about that much, and those from the blank were mostly more negative than the measured ones. This layer's mean shift is negative from the blank and positive from the stack with no layer, so the calculation doesn't show which way it moves a threshold.", "threshold_shift_of_all_cells_V": {"mean": -0.062, "standard_error": 0.082, "cells": 128, "mean_from_the_stack_with_no_layer": 0.203}, "r2SCAN": {"vacuum_step_hafnia_less_silica_eV": -1.821, "slab_gap_eV": 3.308, "highest_filled_state_shares": {"Si": 0.01, "O": 0.95, "Hf": 0.03, "Mg": 0.0, "Nb": 0.0}, "lowest_empty_state_shares": {"Si": 0.0, "O": 0.33, "Hf": 0.08, "Mg": 0.0, "Nb": 0.59}, "threshold_shift_V": 0.043, "largest_force_left_eV_per_angstrom": 0.114, "dopants": {"Mg": {"effective_coordination_number": 4.86, "oxygen_bond_angstrom": 2.067, "share_of_its_oxygens_on_Si": 0.42, "share_of_its_oxygens_on_Hf": 0.84}, "Nb": {"effective_coordination_number": 4.71, "oxygen_bond_angstrom": 1.925, "share_of_its_oxygens_on_Si": 0.52, "share_of_its_oxygens_on_Hf": 0.48}}, "Si_O_Si_bridges": 37, "oxygens_on_one_Si": 23, "O_O_bonds": 0}, "structure_from_the_learned_potentials": {"cell_angstrom": [10.5, 10.5, 29.0], "elements": "Si O O Si O O O O O O O O O O Si O O O O Si O Si O Si O O O Si O O Si O Si Si O O O O O Si O O Si Si Si Si Si O O O O O O Si Si O O O Si Si Si Si O O O O O O Si Si O O O O O Hf O O Hf Hf O O O Hf Hf O Hf O Hf O O Hf O O O O O O O O O O Hf Hf O Hf O Hf Hf Hf O O Hf O O O O O O O O Hf O O O O O O Hf O O Hf O Hf Hf O Hf O Hf Hf Hf O O O Mg O Mg Mg O O O Mg O Nb O O O O Nb Nb O O O Nb O O", "tags": "0110000011001011011111110101001001100110111010111110011011000011000001101222211212122212221112222212212111211111211122111211212112221111222121221111111111111111111111", "positions_angstrom": [[5.218, 5.362, 8.016], [1.858, 6.733, 12.081], [8.149, 4.489, 9.794], [4.324, 3.213, 6.128], [1.137, 1.319, 5.943], [6.629, 0.207, 6.146], [0.399, 10.289, 8.098], [4.559, 6.758, 7.457], [0.539, 4.969, 9.511], [0.97, 8.467, 13.78], [2.836, 3.386, 5.486], [2.194, 7.564, 6.673], [1.102, 8.836, 9.966], [7.838, 1.337, 8.263], [1.099, 3.45, 9.163], [9.57, 6.845, 12.574], [4.456, 1.588, 6.256], [8.983, 8.843, 9.759], [6.506, 7.585, 9.467], [9.912, 0.851, 16.2], [5.433, 5.343, 9.635], [2.644, 9.39, 10.014], [2.85, 0.516, 10.273], [1.813, 2.291, 14.684], [0.028, 6.51, 5.525], [5.996, 0.138, 15.044], [10.154, 7.907, 7.678], [0.573, 6.977, 13.074], [5.563, 3.87, 5.251], [4.366, 4.037, 7.55], [2.903, 4.673, 16.291], [4.326, 9.26, 6.305], [7.028, 4.199, 5.953], [9.526, 4.472, 8.995], [2.063, 9.763, 18.37], [3.38, 8.829, 8.669], [7.637, 2.713, 6.162], [3.211, 8.922, 11.443], [1.952, 3.791, 15.286], [1.472, 2.885, 6.222], [4.516, 6.814, 11.488], [7.045, 7.963, 11.673], [7.433, 8.704, 10.257], [0.607, 7.782, 6.355], [3.299, 7.528, 12.266], [0.201, 0.11, 6.476], [7.349, 9.738, 15.252], [7.82, 8.737, 14.077], [1.999, 2.143, 13.075], [5.531, 4.066, 19.011], [7.227, 1.92, 19.268], [1.792, 2.91, 7.814], [9.182, 0.542, 6.165], [5.929, 6.602, 10.723], [6.482, 0.868, 9.135], [9.522, 5.233, 7.574], [6.075, 2.282, 9.781], [2.138, 3.199, 10.369], [10.381, 8.952, 8.91], [7.81, 1.194, 6.661], [5.103, 0.162, 6.698], [3.623, 8.076, 7.244], [10.06, 2.887, 9.005], [6.865, 10.222, 10.215], [5.194, 0.178, 8.305], [0.514, 9.245, 5.641], [6.644, 5.122, 7.248], [0.252, 3.848, 5.749], [9.777, 5.136, 5.987], [7.025, 3.484, 18.774], [0.81, 6.116, 14.454], [8.309, 4.967, 5.266], [0.457, 4.597, 20.002], [5.497, 8.48, 21.924], [5.498, 5.761, 21.74], [2.0, 7.015, 23.321], [1.999, 5.762, 21.74], [3.46, 4.697, 20.043], [5.314, 5.992, 19.622], [5.495, 1.76, 23.313], [7.244, 9.927, 20.074], [3.745, 0.467, 23.678], [3.068, 1.391, 15.283], [7.246, 9.598, 22.21], [0.247, 4.353, 22.227], [1.994, 3.235, 21.931], [0.135, 8.629, 18.237], [7.244, 2.907, 23.747], [8.994, 1.76, 23.315], [8.997, 3.238, 21.934], [2.149, 4.582, 17.802], [0.449, 3.266, 18.312], [5.059, 1.615, 17.636], [7.246, 8.162, 23.743], [1.99, 0.511, 21.726], [9.001, 5.766, 21.746], [8.994, 0.513, 21.726], [1.999, 8.482, 21.923], [8.95, 7.343, 18.019], [0.245, 2.906, 23.749], [5.495, 0.509, 21.725], [7.337, 3.878, 17.253], [3.747, 4.35, 22.22], [3.709, 8.508, 18.513], [6.018, 6.366, 14.626], [5.081, 1.767, 15.681], [3.748, 8.163, 23.742], [2.023, 0.797, 19.697], [9.153, 5.918, 19.443], [7.693, 6.906, 13.374], [3.695, 7.164, 20.086], [2.009, 1.954, 17.924], [5.498, 7.014, 23.322], [4.579, 2.765, 11.795], [7.144, 6.902, 19.702], [3.761, 9.852, 20.131], [7.244, 0.465, 23.682], [3.75, 5.718, 23.694], [5.424, 9.61, 18.296], [0.469, 7.592, 16.449], [3.754, 1.838, 19.911], [3.748, 9.598, 22.206], [7.84, 4.337, 19.907], [5.163, 7.056, 17.88], [7.248, 5.719, 23.7], [6.94, 8.666, 16.409], [8.998, 8.484, 21.932], [0.202, 1.958, 19.858], [9.025, 0.716, 19.59], [5.497, 3.234, 21.928], [0.255, 5.719, 23.703], [1.994, 1.76, 23.314], [2.114, 7.193, 18.24], [5.402, 0.687, 19.536], [7.218, 8.524, 18.39], [0.159, 9.899, 20.034], [0.249, 9.6, 22.208], [0.242, 0.465, 23.683], [9.0, 7.017, 23.328], [6.675, 4.7, 15.543], [7.247, 4.352, 22.225], [0.28, 7.125, 19.826], [3.745, 2.908, 23.743], [0.252, 8.163, 23.742], [9.914, 5.921, 16.012], [6.705, 5.538, 11.793], [2.281, 0.223, 16.68], [4.823, 7.578, 15.552], [3.559, 7.774, 13.845], [8.529, 0.343, 15.556], [6.153, 3.072, 14.677], [3.825, 3.16, 18.442], [0.409, 10.143, 16.575], [1.914, 7.744, 15.263], [3.107, 6.198, 15.833], [0.362, 1.747, 15.163], [8.382, 5.489, 14.859], [7.713, 2.845, 12.083], [2.015, 5.975, 19.632], [3.023, 2.019, 11.464], [3.225, 8.834, 16.276], [4.33, 3.932, 16.45], [8.88, 9.794, 18.191], [6.79, 3.674, 10.934], [9.838, 4.872, 17.73], [9.633, 1.82, 17.522]]}, "structure_after_r2SCAN": {"cell_angstrom": [10.5, 10.5, 29.0], "elements": "Si O O Si O O O O O O O O O O Si O O O O Si O Si O Si O O O Si O O Si O Si Si O O O O O Si O O Si Si Si Si Si O O O O O O Si Si O O O Si Si Si Si O O O O O O Si Si O O O O O Hf O O Hf Hf O O O Hf Hf O Hf O Hf O O Hf O O O O O O O O O O Hf Hf O Hf O Hf Hf Hf O O Hf O O O O O O O O Hf O O O O O O Hf O O Hf O Hf Hf O Hf O Hf Hf Hf O O O Mg O Mg Mg O O O Mg O Nb O O O O Nb Nb O O O Nb O O", "tags": "0110000011001011011111110101001001100110111010111110011011000011000001101222211212122212221112222212212111211111211122111211212112221111222121221111111111111111111111", "positions_angstrom": [[5.218, 5.362, 8.016], [2.007, 6.586, 11.919], [8.148, 4.451, 9.768], [4.324, 3.213, 6.128], [1.137, 1.319, 5.943], [6.629, 0.207, 6.146], [0.399, 10.289, 8.098], [4.559, 6.758, 7.457], [0.535, 4.963, 9.51], [1.138, 8.206, 13.732], [2.836, 3.386, 5.486], [2.194, 7.564, 6.673], [1.109, 8.843, 9.967], [7.838, 1.337, 8.263], [1.116, 3.454, 9.168], [9.751, 6.604, 12.466], [4.456, 1.588, 6.256], [9.009, 8.863, 9.764], [6.595, 7.547, 9.397], [10.223, 0.541, 16.111], [5.497, 5.302, 9.612], [2.656, 9.376, 10.018], [2.924, 0.496, 10.264], [2.061, 2.039, 14.61], [0.028, 6.51, 5.525], [6.277, -0.14, 14.965], [10.154, 7.907, 7.678], [0.755, 6.75, 12.957], [5.563, 3.87, 5.251], [4.366, 4.037, 7.55], [3.206, 4.393, 16.197], [4.326, 9.26, 6.305], [7.028, 4.199, 5.953], [9.53, 4.446, 8.984], [2.42, 9.474, 18.267], [3.38, 8.829, 8.669], [7.637, 2.713, 6.162], [3.222, 8.879, 11.444], [2.179, 3.519, 15.269], [1.472, 2.885, 6.222], [4.622, 6.814, 11.35], [7.143, 7.839, 11.609], [7.468, 8.673, 10.224], [0.607, 7.782, 6.355], [3.4, 7.434, 12.147], [0.201, 0.11, 6.476], [7.639, 9.477, 15.152], [8.063, 8.504, 13.946], [2.164, 1.995, 12.994], [5.896, 3.785, 18.87], [7.591, 1.66, 19.142], [1.792, 2.91, 7.814], [9.182, 0.542, 6.165], [6.055, 6.559, 10.667], [6.493, 0.83, 9.125], [9.522, 5.233, 7.574], [6.049, 2.236, 9.754], [2.184, 3.214, 10.356], [10.381, 8.952, 8.91], [7.81, 1.194, 6.661], [5.103, 0.162, 6.698], [3.623, 8.076, 7.244], [10.084, 2.869, 9.013], [6.86, 10.175, 10.206], [5.194, 0.178, 8.305], [0.514, 9.245, 5.641], [6.644, 5.122, 7.248], [0.252, 3.848, 5.749], [9.777, 5.136, 5.987], [7.398, 3.224, 18.659], [1.09, 5.847, 14.288], [8.309, 4.967, 5.266], [0.832, 4.321, 19.892], [5.883, 8.22, 21.809], [5.884, 5.501, 21.625], [2.386, 6.755, 23.207], [2.385, 5.502, 21.625], [3.859, 4.424, 19.941], [5.683, 5.714, 19.493], [5.881, 1.5, 23.198], [7.629, 9.675, 19.959], [4.131, 0.207, 23.563], [3.342, 1.14, 15.144], [7.632, 9.338, 22.095], [0.633, 4.093, 22.112], [2.38, 2.975, 21.816], [0.496, 8.335, 18.136], [7.63, 2.647, 23.632], [9.38, 1.5, 23.201], [9.383, 2.978, 21.82], [2.531, 4.294, 17.739], [0.813, 2.972, 18.197], [5.406, 1.326, 17.499], [7.632, 7.902, 23.629], [2.376, 0.252, 21.612], [9.387, 5.506, 21.631], [9.38, 0.253, 21.612], [2.385, 8.222, 21.808], [9.311, 7.064, 17.935], [0.63, 2.647, 23.634], [5.881, 0.249, 21.611], [7.728, 3.661, 17.154], [4.133, 4.09, 22.105], [4.068, 8.223, 18.412], [6.286, 6.093, 14.565], [5.375, 1.509, 15.553], [4.134, 7.904, 23.628], [2.4, 0.517, 19.582], [9.532, 5.638, 19.333], [7.886, 6.676, 13.262], [4.079, 6.891, 19.984], [2.368, 1.662, 17.804], [5.884, 6.754, 23.208], [4.69, 2.815, 11.781], [7.494, 6.637, 19.582], [4.126, 9.588, 20.015], [7.63, 0.205, 23.568], [4.136, 5.458, 23.58], [5.792, 9.31, 18.207], [0.814, 7.247, 16.392], [4.132, 1.566, 19.791], [4.134, 9.338, 22.091], [8.198, 4.073, 19.804], [5.476, 6.735, 17.731], [7.634, 5.459, 23.585], [7.321, 8.397, 16.324], [9.384, 8.225, 21.817], [0.578, 1.697, 19.761], [9.404, 0.445, 19.479], [5.883, 2.974, 21.813], [0.641, 5.459, 23.588], [2.38, 1.5, 23.2], [2.505, 6.874, 18.131], [5.772, 0.413, 19.416], [7.609, 8.265, 18.291], [0.535, 9.635, 19.92], [0.635, 9.34, 22.093], [0.628, 0.205, 23.568], [9.386, 6.757, 23.213], [7.013, 4.431, 15.447], [7.632, 4.092, 22.11], [0.66, 6.847, 19.712], [4.131, 2.648, 23.629], [0.638, 7.903, 23.627], [10.255, 5.6, 15.86], [6.773, 5.464, 11.763], [2.622, -0.073, 16.561], [5.072, 7.241, 15.517], [3.733, 7.544, 13.734], [8.831, 0.063, 15.472], [6.533, 2.774, 14.614], [4.194, 2.876, 18.319], [0.75, 9.838, 16.444], [2.192, 7.482, 15.139], [3.376, 5.908, 15.714], [0.623, 1.471, 15.076], [8.672, 5.253, 14.735], [7.785, 2.748, 11.989], [2.395, 5.677, 19.524], [3.148, 2.033, 11.378], [3.537, 8.537, 16.18], [4.629, 3.634, 16.3], [9.267, 9.516, 18.085], [6.798, 3.597, 10.909], [10.224, 4.589, 17.619], [9.983, 1.505, 17.447]]}, "run_times": ["melt and quench of 2 cells with the learned potential PET-MAD, 64 runs (166 atoms): 3,460 to 5,289 s each on 4 vCPUs (AMD EPYC).", "r²SCAN relaxation, 128 runs (166 atoms): 103 to 1,461 s each on 16 vCPUs (AMD EPYC, Intel Xeon).", "HSE06 single point, 4 runs (166 atoms): 423 to 511 s each on 16 vCPUs (AMD EPYC)."]}